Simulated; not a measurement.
{"series": "Fluorite oxides with 2 Lu on cation sites and 1 anion vacancy, in a cell of 32 formula units, as a (001) film at -2% strain", "what_changes": "the host", "about": "These values are gathered from the members' own records, and the series may have further members that aren't given here. A pair of members is compared in the methods that have both. The methods disagree on it if two put it in opposite orders, each by more than any stated margin, and it's otherwise too close to tell if one is within that margin. Signs are counted likewise. A percentage is null where the mean size is within the margin. Agreement between methods doesn't show that they're right.", "quantities": [{"quantity": "the monoclinic (P2₁/c) phase's energy over that of the polar phase in the film's named orientation, in meV per formula unit", "methods_and_checks": ["DFT, from structures that the learned potential PET-MAD proposed. Each semilocal functional has its own relaxations, and any other method is a single point on those of r²SCAN+rVV10. A film is a bulk cell, strained from its own composition's stress-free polar phase. This phase takes its lowest orientation on that plane in r²SCAN+rVV10, while the polar one that it's set against isn't turned. The other methods mostly keep that orientation, which needn't be their lowest. The nearest checks against measurements follow, for r²SCAN+rVV10. The tetragonal phase's energy over the monoclinic's at 0 K, against the heats of that change in hot HfO2 and ZrO2: 28% too high on 2 values (mark 30%); the change is 98% off. This missed our marks. Whether the dopants with which one lab found a high remanent polarisation (Y, La, Sr, Ba, Nd, Sm and Er) favour polar over monoclinic HfO2, at 6.25%, more than those with a low one (Al, Ga, In, Mg, Co and Ni): 42 of 42 pairs go the right way. This met our marks. The order within either group wasn't tested. Which way HfO2's phases move with more Y, Sr, Ba, Mg or Ce, against experiment: 5 of 6 go the right way. This met our marks. The wrong one is Mg's."], "members": [{"member": "Hf0.5Zr0.5O2", "r²SCAN+rVV10": -22.2, "r²SCAN": -37.1, "PBEsol": -37.3, "LDA": -25.2, "HSE06": -43.0}, {"member": "HfO2", "r²SCAN+rVV10": -27.6, "r²SCAN": -42.9, "PBEsol": -41.9, "LDA": -31.0, "HSE06": -46.6}, {"member": "ZrO2", "r²SCAN+rVV10": -19.2, "r²SCAN": -33.5, "PBEsol": -34.0, "LDA": -20.5, "HSE06": -40.8}], "agreement": {"margin": 2.0, "all methods": {"on_each_member's_sign": {"agree": 3, "disagree": 0}, "on_each_pair's_order": {"agree": 3, "disagree": 0}}, "r²SCAN against r²SCAN+rVV10": {"on_each_member's_sign": {"agree": 3, "disagree": 0}, "on_each_pair's_order": {"agree": 3, "disagree": 0}, "mean_difference": -14.8, "mean_absolute_difference_as_percent_of_the_mean_size": 64.5, "mean_absolute_difference_in_changes_between_members_as_percent_of_their_mean_size": 11.9}, "PBEsol against r²SCAN+rVV10": {"on_each_member's_sign": {"agree": 3, "disagree": 0}, "on_each_pair's_order": {"agree": 3, "disagree": 0}, "mean_difference": -14.7, "mean_absolute_difference_as_percent_of_the_mean_size": 64.1, "mean_absolute_difference_in_changes_between_members_as_percent_of_their_mean_size": 9.5}, "LDA against r²SCAN+rVV10": {"on_each_member's_sign": {"agree": 3, "disagree": 0}, "on_each_pair's_order": {"agree": 3, "disagree": 0}, "mean_difference": -2.57, "mean_absolute_difference_as_percent_of_the_mean_size": 11.2, "mean_absolute_difference_in_changes_between_members_as_percent_of_their_mean_size": 25.0}, "HSE06 against r²SCAN+rVV10": {"on_each_member's_sign": {"agree": 3, "disagree": 0}, "on_each_pair's_order": {"agree": 3, "disagree": 0}, "mean_difference": -20.5, "mean_absolute_difference_as_percent_of_the_mean_size": 89.0, "mean_absolute_difference_in_changes_between_members_as_percent_of_their_mean_size": 31.0}}}, {"quantity": "the tetragonal (P4₂/nmc) phase's energy over that of the polar phase in the film's named orientation, in meV per formula unit", "methods_and_checks": ["DFT, from structures that the learned potential PET-MAD proposed. Each semilocal functional has its own relaxations, and any other method is a single point on those of r²SCAN+rVV10. A film is a bulk cell, strained from its own composition's stress-free polar phase. This phase takes its lowest orientation on that plane in r²SCAN+rVV10, while the polar one that it's set against isn't turned. The other methods mostly keep that orientation, which needn't be their lowest. The nearest checks against measurements follow, for r²SCAN+rVV10. The tetragonal phase's energy over the monoclinic's at 0 K, against the heats of that change in hot HfO2 and ZrO2: 28% too high on 2 values (mark 30%); the change is 98% off. This missed our marks. Whether the dopants with which one lab found a high remanent polarisation (Y, La, Sr, Ba, Nd, Sm and Er) favour polar over monoclinic HfO2, at 6.25%, more than those with a low one (Al, Ga, In, Mg, Co and Ni): 42 of 42 pairs go the right way. This met our marks. The order within either group wasn't tested. Which way HfO2's phases move with more Y, Sr, Ba, Mg or Ce, against experiment: 5 of 6 go the right way. This met our marks. The wrong one is Mg's."], "members": [{"member": "Hf0.5Zr0.5O2", "r²SCAN+rVV10": 14.3, "r²SCAN": 21.4, "PBEsol": 13.0, "LDA": -5.2, "HSE06": 14.4}, {"member": "HfO2", "r²SCAN+rVV10": 39.0, "r²SCAN": 45.0, "PBEsol": 35.5, "LDA": 22.3, "HSE06": 32.1}, {"member": "ZrO2", "r²SCAN+rVV10": -9.8, "r²SCAN": -2.0, "PBEsol": -9.7, "LDA": -32.3, "HSE06": -3.8}], "agreement": {"margin": 2.0, "all methods": {"on_each_member's_sign": {"agree": 1, "disagree": 1, "too_close_to_tell": 1}, "on_each_pair's_order": {"agree": 3, "disagree": 0}}, "r²SCAN against r²SCAN+rVV10": {"on_each_member's_sign": {"agree": 2, "disagree": 0, "too_close_to_tell": 1}, "on_each_pair's_order": {"agree": 3, "disagree": 0}, "mean_difference": 6.97, "mean_absolute_difference_as_percent_of_the_mean_size": 33.1, "mean_absolute_difference_in_changes_between_members_as_percent_of_their_mean_size": 3.7}, "PBEsol against r²SCAN+rVV10": {"on_each_member's_sign": {"agree": 3, "disagree": 0}, "on_each_pair's_order": {"agree": 3, "disagree": 0}, "mean_difference": -1.57, "mean_absolute_difference_as_percent_of_the_mean_size": 7.8, "mean_absolute_difference_in_changes_between_members_as_percent_of_their_mean_size": 7.4}, "LDA against r²SCAN+rVV10": {"on_each_member's_sign": {"agree": 2, "disagree": 1}, "on_each_pair's_order": {"agree": 3, "disagree": 0}, "mean_difference": -19.6, "mean_absolute_difference_as_percent_of_the_mean_size": 93.0, "mean_absolute_difference_in_changes_between_members_as_percent_of_their_mean_size": 11.9}, "HSE06 against r²SCAN+rVV10": {"on_each_member's_sign": {"agree": 3, "disagree": 0}, "on_each_pair's_order": {"agree": 3, "disagree": 0}, "mean_difference": -0.267, "mean_absolute_difference_as_percent_of_the_mean_size": 20.6, "mean_absolute_difference_in_changes_between_members_as_percent_of_their_mean_size": 26.4}}}, {"quantity": "the best-oriented polar phase's energy over that of the polar phase in the film's named orientation, in meV per formula unit", "methods_and_checks": ["DFT, from structures that the learned potential PET-MAD proposed. Each semilocal functional has its own relaxations, and any other method is a single point on those of r²SCAN+rVV10. A film is a bulk cell, strained from its own composition's stress-free polar phase. This phase takes its lowest orientation on that plane in r²SCAN+rVV10, while the polar one that it's set against isn't turned. The other methods mostly keep that orientation, which needn't be their lowest. The nearest checks against measurements follow, for r²SCAN+rVV10. The tetragonal phase's energy over the monoclinic's at 0 K, against the heats of that change in hot HfO2 and ZrO2: 28% too high on 2 values (mark 30%); the change is 98% off. This missed our marks. Whether the dopants with which one lab found a high remanent polarisation (Y, La, Sr, Ba, Nd, Sm and Er) favour polar over monoclinic HfO2, at 6.25%, more than those with a low one (Al, Ga, In, Mg, Co and Ni): 42 of 42 pairs go the right way. This met our marks. The order within either group wasn't tested. Which way HfO2's phases move with more Y, Sr, Ba, Mg or Ce, against experiment: 5 of 6 go the right way. This met our marks. The wrong one is Mg's."], "members": [{"member": "Hf0.5Zr0.5O2", "r²SCAN+rVV10": -25.2, "r²SCAN": -23.8, "PBEsol": -23.8, "LDA": -25.4, "HSE06": -28.9}, {"member": "HfO2", "r²SCAN+rVV10": -25.3, "r²SCAN": -24.2, "PBEsol": -24.2, "LDA": -25.5, "HSE06": -35.1}, {"member": "ZrO2", "r²SCAN+rVV10": -24.8, "r²SCAN": -23.8, "PBEsol": -23.7, "LDA": -25.6, "HSE06": -22.6}], "agreement": {"margin": 2.0, "all methods": {"on_each_member's_sign": {"agree": 3, "disagree": 0}, "on_each_pair's_order": {"agree": 0, "disagree": 0, "too_close_to_tell": 3}}, "r²SCAN against r²SCAN+rVV10": {"on_each_member's_sign": {"agree": 3, "disagree": 0}, "on_each_pair's_order": {"agree": 0, "disagree": 0, "too_close_to_tell": 3}, "mean_difference": 1.17, "mean_absolute_difference_as_percent_of_the_mean_size": 4.6, "mean_absolute_difference_in_changes_between_members_as_percent_of_their_mean_size": null}, "PBEsol against r²SCAN+rVV10": {"on_each_member's_sign": {"agree": 3, "disagree": 0}, "on_each_pair's_order": {"agree": 0, "disagree": 0, "too_close_to_tell": 3}, "mean_difference": 1.2, "mean_absolute_difference_as_percent_of_the_mean_size": 4.8, "mean_absolute_difference_in_changes_between_members_as_percent_of_their_mean_size": null}, "LDA against r²SCAN+rVV10": {"on_each_member's_sign": {"agree": 3, "disagree": 0}, "on_each_pair's_order": {"agree": 0, "disagree": 0, "too_close_to_tell": 3}, "mean_difference": -0.4, "mean_absolute_difference_as_percent_of_the_mean_size": 1.6, "mean_absolute_difference_in_changes_between_members_as_percent_of_their_mean_size": null}, "HSE06 against r²SCAN+rVV10": {"on_each_member's_sign": {"agree": 3, "disagree": 0}, "on_each_pair's_order": {"agree": 0, "disagree": 0, "too_close_to_tell": 3}, "mean_difference": -3.77, "mean_absolute_difference_as_percent_of_the_mean_size": 20.8, "mean_absolute_difference_in_changes_between_members_as_percent_of_their_mean_size": null}}}, {"quantity": "the polar phase's gap, in eV", "methods_and_checks": ["DFT, from structures that the learned potential PET-MAD proposed. Each semilocal functional has its own relaxations, and any other method is a single point on those of r²SCAN+rVV10. A film is a bulk cell, strained from its own composition's stress-free polar phase. The gap counts a defect's level. The nearest checks against measurements follow. The HSE06 gap, against a film of Hf0.5Zr0.5O2: 6% too high on 1 value (mark 10%). This met our marks."], "members": [{"member": "Hf0.5Zr0.5O2", "r²SCAN+rVV10": 3.77, "r²SCAN": 3.86, "PBEsol": 3.37, "LDA": 3.32, "HSE06": 4.92}, {"member": "HfO2", "r²SCAN+rVV10": 3.75, "r²SCAN": 3.85, "PBEsol": 3.35, "LDA": 3.3, "HSE06": 4.92}, {"member": "ZrO2", "r²SCAN+rVV10": 3.7, "r²SCAN": 3.78, "PBEsol": 3.31, "LDA": 3.29, "HSE06": 4.84}], "agreement": {"margin": 0.03, "all methods": {"on_each_member's_sign": {"agree": 3, "disagree": 0}, "on_each_pair's_order": {"agree": 0, "disagree": 0, "too_close_to_tell": 3}}, "r²SCAN against r²SCAN+rVV10": {"on_each_member's_sign": {"agree": 3, "disagree": 0}, "on_each_pair's_order": {"agree": 2, "disagree": 0, "too_close_to_tell": 1}, "mean_difference": 0.09, "mean_absolute_difference_as_percent_of_the_mean_size": 2.4, "mean_absolute_difference_in_changes_between_members_as_percent_of_their_mean_size": 28.6}, "PBEsol against r²SCAN+rVV10": {"on_each_member's_sign": {"agree": 3, "disagree": 0}, "on_each_pair's_order": {"agree": 2, "disagree": 0, "too_close_to_tell": 1}, "mean_difference": -0.397, "mean_absolute_difference_as_percent_of_the_mean_size": 10.6, "mean_absolute_difference_in_changes_between_members_as_percent_of_their_mean_size": 14.3}, "LDA against r²SCAN+rVV10": {"on_each_member's_sign": {"agree": 3, "disagree": 0}, "on_each_pair's_order": {"agree": 0, "disagree": 0, "too_close_to_tell": 3}, "mean_difference": -0.437, "mean_absolute_difference_as_percent_of_the_mean_size": 11.7, "mean_absolute_difference_in_changes_between_members_as_percent_of_their_mean_size": 57.1}, "HSE06 against r²SCAN+rVV10": {"on_each_member's_sign": {"agree": 3, "disagree": 0}, "on_each_pair's_order": {"agree": 2, "disagree": 0, "too_close_to_tell": 1}, "mean_difference": 1.15, "mean_absolute_difference_as_percent_of_the_mean_size": 30.8, "mean_absolute_difference_in_changes_between_members_as_percent_of_their_mean_size": 42.9}}}, {"quantity": "the barrier to uniform reversal by the tetragonal structure, in meV per formula unit", "methods_and_checks": ["DFT, from structures that the learned potential PET-MAD proposed. Each semilocal functional has its own relaxations, and any other method is a single point on those of r²SCAN+rVV10. A film is a bulk cell, strained from its own composition's stress-free polar phase. A barrier is its top over the starting state, so it leaves out the larger climb from any lower structure on the way. Barriers have no measured values. The nearest checks against measurements follow, for r²SCAN+rVV10. The steepest slope of a uniform reversal's energy against its polarisation, on the route where it's least, against the coercive fields along c of (111) HfO2 films with Ce, Y or Zr: 7.7 times as large on 5 values (mark 50%). This missed our marks. Films switch by nuclei and moving walls."], "members": [{"member": "Hf0.5Zr0.5O2", "r²SCAN+rVV10": 45.1, "r²SCAN": 45.8, "PBEsol": 42.0, "LDA": 36.7, "HSE06": 42.1}, {"member": "HfO2", "r²SCAN+rVV10": 64.7, "r²SCAN": 65.0, "PBEsol": 59.5, "LDA": 55.8, "HSE06": 57.9}, {"member": "ZrO2", "r²SCAN+rVV10": 31.1, "r²SCAN": 31.5, "PBEsol": 29.4, "LDA": 23.4, "HSE06": 29.8}], "agreement": {"margin": 2.0, "all methods": {"on_each_member's_sign": {"agree": 3, "disagree": 0}, "on_each_pair's_order": {"agree": 3, "disagree": 0}}, "r²SCAN against r²SCAN+rVV10": {"on_each_member's_sign": {"agree": 3, "disagree": 0}, "on_each_pair's_order": {"agree": 3, "disagree": 0}, "mean_difference": 0.467, "mean_absolute_difference_as_percent_of_the_mean_size": 1.0, "mean_absolute_difference_in_changes_between_members_as_percent_of_their_mean_size": 1.2}, "PBEsol against r²SCAN+rVV10": {"on_each_member's_sign": {"agree": 3, "disagree": 0}, "on_each_pair's_order": {"agree": 3, "disagree": 0}, "mean_difference": -3.33, "mean_absolute_difference_as_percent_of_the_mean_size": 7.1, "mean_absolute_difference_in_changes_between_members_as_percent_of_their_mean_size": 10.4}, "LDA against r²SCAN+rVV10": {"on_each_member's_sign": {"agree": 3, "disagree": 0}, "on_each_pair's_order": {"agree": 3, "disagree": 0}, "mean_difference": -8.33, "mean_absolute_difference_as_percent_of_the_mean_size": 17.7, "mean_absolute_difference_in_changes_between_members_as_percent_of_their_mean_size": 3.6}, "HSE06 against r²SCAN+rVV10": {"on_each_member's_sign": {"agree": 3, "disagree": 0}, "on_each_pair's_order": {"agree": 3, "disagree": 0}, "mean_difference": -3.7, "mean_absolute_difference_as_percent_of_the_mean_size": 7.9, "mean_absolute_difference_in_changes_between_members_as_percent_of_their_mean_size": 16.4}}}, {"quantity": "the barrier to uniform reversal across the cation planes, in meV per formula unit", "methods_and_checks": ["DFT, from structures that the learned potential PET-MAD proposed. Each semilocal functional has its own relaxations, and any other method is a single point on those of r²SCAN+rVV10. A film is a bulk cell, strained from its own composition's stress-free polar phase. A barrier is its top over the starting state, so it leaves out the larger climb from any lower structure on the way. Barriers have no measured values. The nearest checks against measurements follow, for r²SCAN+rVV10. The steepest slope of a uniform reversal's energy against its polarisation, on the route where it's least, against the coercive fields along c of (111) HfO2 films with Ce, Y or Zr: 7.7 times as large on 5 values (mark 50%). This missed our marks. Films switch by nuclei and moving walls."], "members": [{"member": "Hf0.5Zr0.5O2", "r²SCAN+rVV10": 135.5, "r²SCAN": 145.8, "PBEsol": 134.6, "LDA": 133.8, "HSE06": 158.6}, {"member": "HfO2", "r²SCAN+rVV10": 148.5, "r²SCAN": 158.9, "PBEsol": 146.4, "LDA": 145.2, "HSE06": 167.2}, {"member": "ZrO2", "r²SCAN+rVV10": 122.0, "r²SCAN": 132.4, "PBEsol": 122.9, "LDA": 122.8, "HSE06": 149.6}], "agreement": {"margin": 2.0, "all methods": {"on_each_member's_sign": {"agree": 3, "disagree": 0}, "on_each_pair's_order": {"agree": 3, "disagree": 0}}, "r²SCAN against r²SCAN+rVV10": {"on_each_member's_sign": {"agree": 3, "disagree": 0}, "on_each_pair's_order": {"agree": 3, "disagree": 0}, "mean_difference": 10.4, "mean_absolute_difference_as_percent_of_the_mean_size": 7.7, "mean_absolute_difference_in_changes_between_members_as_percent_of_their_mean_size": 0.4}, "PBEsol against r²SCAN+rVV10": {"on_each_member's_sign": {"agree": 3, "disagree": 0}, "on_each_pair's_order": {"agree": 3, "disagree": 0}, "mean_difference": -0.7, "mean_absolute_difference_as_percent_of_the_mean_size": 1.0, "mean_absolute_difference_in_changes_between_members_as_percent_of_their_mean_size": 11.3}, "LDA against r²SCAN+rVV10": {"on_each_member's_sign": {"agree": 3, "disagree": 0}, "on_each_pair's_order": {"agree": 3, "disagree": 0}, "mean_difference": -1.4, "mean_absolute_difference_as_percent_of_the_mean_size": 1.4, "mean_absolute_difference_in_changes_between_members_as_percent_of_their_mean_size": 15.5}, "HSE06 against r²SCAN+rVV10": {"on_each_member's_sign": {"agree": 3, "disagree": 0}, "on_each_pair's_order": {"agree": 3, "disagree": 0}, "mean_difference": 23.1, "mean_absolute_difference_as_percent_of_the_mean_size": 17.1, "mean_absolute_difference_in_changes_between_members_as_percent_of_their_mean_size": 33.6}}}, {"quantity": "the barrier on the lowest free path found, in meV per formula unit", "methods_and_checks": ["DFT, from structures that the learned potential PET-MAD proposed. Each semilocal functional has its own relaxations, and any other method is a single point on those of r²SCAN+rVV10. A film is a bulk cell, strained from its own composition's stress-free polar phase. A barrier is its top over the starting state, so it leaves out the larger climb from any lower structure on the way. On a free path the rows of atoms needn't reverse in step, so its barrier depends on the cell's size. The main method is r²SCAN+rVV10. The other methods have only the saddle that is highest in the main one. Barriers have no measured values. The nearest checks against measurements follow, for r²SCAN+rVV10. The steepest slope of a uniform reversal's energy against its polarisation, on the route where it's least, against the coercive fields along c of (111) HfO2 films with Ce, Y or Zr: 7.7 times as large on 5 values (mark 50%). This missed our marks. Films switch by nuclei and moving walls."], "members": [{"member": "Hf0.5Zr0.5O2", "note": "Its own record lists a doubt. In PET-MAD the free path passes through a structure 34 meV per formula unit below both polar states. The barrier that is given counts from the start, and the climb out of that structure is larger.", "r²SCAN+rVV10": 29.2, "r²SCAN": 28.4, "PBEsol": 27.2, "LDA": 30.9, "HSE06": 30.9}, {"member": "HfO2", "note": "Its own record lists a doubt. In PET-MAD the free path passes through a structure 42 meV per formula unit below both polar states. The barrier that is given counts from the start, and the climb out of that structure is larger.", "r²SCAN+rVV10": 29.9, "r²SCAN": 29.0, "PBEsol": 27.6, "LDA": 31.0, "HSE06": 30.9}, {"member": "ZrO2", "r²SCAN+rVV10": 25.1, "r²SCAN": 26.2, "PBEsol": 23.6, "LDA": 16.8, "HSE06": 24.7}], "agreement": {"margin": 2.0, "all methods": {"on_each_member's_sign": {"agree": 3, "disagree": 0}, "on_each_pair's_order": {"agree": 2, "disagree": 0, "too_close_to_tell": 1}}, "r²SCAN against r²SCAN+rVV10": {"on_each_member's_sign": {"agree": 3, "disagree": 0}, "on_each_pair's_order": {"agree": 2, "disagree": 0, "too_close_to_tell": 1}, "mean_difference": -0.2, "mean_absolute_difference_as_percent_of_the_mean_size": 3.3, "mean_absolute_difference_in_changes_between_members_as_percent_of_their_mean_size": 41.7}, "PBEsol against r²SCAN+rVV10": {"on_each_member's_sign": {"agree": 3, "disagree": 0}, "on_each_pair's_order": {"agree": 2, "disagree": 0, "too_close_to_tell": 1}, "mean_difference": -1.93, "mean_absolute_difference_as_percent_of_the_mean_size": 6.9, "mean_absolute_difference_in_changes_between_members_as_percent_of_their_mean_size": 16.7}, "LDA against r²SCAN+rVV10": {"on_each_member's_sign": {"agree": 3, "disagree": 0}, "on_each_pair's_order": {"agree": 2, "disagree": 0, "too_close_to_tell": 1}, "mean_difference": -1.83, "mean_absolute_difference_as_percent_of_the_mean_size": 13.2, "mean_absolute_difference_in_changes_between_members_as_percent_of_their_mean_size": 208.3}, "HSE06 against r²SCAN+rVV10": {"on_each_member's_sign": {"agree": 3, "disagree": 0}, "on_each_pair's_order": {"agree": 2, "disagree": 0, "too_close_to_tell": 1}, "mean_difference": 0.767, "mean_absolute_difference_as_percent_of_the_mean_size": 3.7, "mean_absolute_difference_in_changes_between_members_as_percent_of_their_mean_size": 43.8}}}, {"quantity": "the polarisation that reverses by the tetragonal structure, in μC/cm²", "methods_and_checks": ["DFT, from structures that the learned potential PET-MAD proposed. Each semilocal functional has its own relaxations, and any other method is a single point on those of r²SCAN+rVV10. A film is a bulk cell, strained from its own composition's stress-free polar phase. The nearest checks against measurements follow, for r²SCAN+rVV10. The polarisation by the tetragonal route, against spontaneous ones inferred from Y-doped HfO2 films: 12% off on 3 values (mark 20%). This met our marks. That polarisation, against √3 times the remanent one of (111) HfO2 films with Ce, Y or Zr: 2.1 times as large on 5 values (mark 20%); the changes are 46% off; 2 of 2 go the right way. This missed our marks. A remanent value counts only the part of a film that is polar and switches."], "members": [{"member": "Hf0.5Zr0.5O2", "r²SCAN+rVV10": 55.0, "r²SCAN": 53.7, "PBEsol": 55.4, "LDA": 56.4}, {"member": "HfO2", "r²SCAN+rVV10": 55.2, "r²SCAN": 53.9, "PBEsol": 55.5, "LDA": 57.1}, {"member": "ZrO2", "r²SCAN+rVV10": 54.7, "r²SCAN": 53.4, "PBEsol": 55.1, "LDA": 55.5}], "agreement": {"margin": 0.3, "all methods": {"on_each_member's_sign": {"agree": 3, "disagree": 0}, "on_each_pair's_order": {"agree": 1, "disagree": 0, "too_close_to_tell": 2}}, "r²SCAN against r²SCAN+rVV10": {"on_each_member's_sign": {"agree": 3, "disagree": 0}, "on_each_pair's_order": {"agree": 1, "disagree": 0, "too_close_to_tell": 2}, "mean_difference": -1.3, "mean_absolute_difference_as_percent_of_the_mean_size": 2.4, "mean_absolute_difference_in_changes_between_members_as_percent_of_their_mean_size": 0.0}, "PBEsol against r²SCAN+rVV10": {"on_each_member's_sign": {"agree": 3, "disagree": 0}, "on_each_pair's_order": {"agree": 1, "disagree": 0, "too_close_to_tell": 2}, "mean_difference": 0.367, "mean_absolute_difference_as_percent_of_the_mean_size": 0.7, "mean_absolute_difference_in_changes_between_members_as_percent_of_their_mean_size": 20.0}, "LDA against r²SCAN+rVV10": {"on_each_member's_sign": {"agree": 3, "disagree": 0}, "on_each_pair's_order": {"agree": 1, "disagree": 0, "too_close_to_tell": 2}, "mean_difference": 1.37, "mean_absolute_difference_as_percent_of_the_mean_size": 2.5, "mean_absolute_difference_in_changes_between_members_as_percent_of_their_mean_size": 220.0}}}, {"quantity": "the polarisation that reverses across the cation planes, in μC/cm²", "methods_and_checks": ["DFT, from structures that the learned potential PET-MAD proposed. Each semilocal functional has its own relaxations, and any other method is a single point on those of r²SCAN+rVV10. A film is a bulk cell, strained from its own composition's stress-free polar phase. The nearest checks against measurements follow, for r²SCAN+rVV10. The polarisation by the tetragonal route, against spontaneous ones inferred from Y-doped HfO2 films: 12% off on 3 values (mark 20%). This met our marks. That polarisation, against √3 times the remanent one of (111) HfO2 films with Ce, Y or Zr: 2.1 times as large on 5 values (mark 20%); the changes are 46% off; 2 of 2 go the right way. This missed our marks. A remanent value counts only the part of a film that is polar and switches."], "members": [{"member": "Hf0.5Zr0.5O2", "r²SCAN+rVV10": 65.7, "r²SCAN": 66.5, "PBEsol": 65.8, "LDA": 66.7}, {"member": "HfO2", "r²SCAN+rVV10": 66.6, "r²SCAN": 67.4, "PBEsol": 66.5, "LDA": 67.0}, {"member": "ZrO2", "r²SCAN+rVV10": 65.3, "r²SCAN": 66.0, "PBEsol": 65.5, "LDA": 67.0}], "agreement": {"margin": 0.3, "all methods": {"on_each_member's_sign": {"agree": 3, "disagree": 0}, "on_each_pair's_order": {"agree": 0, "disagree": 0, "too_close_to_tell": 3}}, "r²SCAN against r²SCAN+rVV10": {"on_each_member's_sign": {"agree": 3, "disagree": 0}, "on_each_pair's_order": {"agree": 3, "disagree": 0}, "mean_difference": 0.767, "mean_absolute_difference_as_percent_of_the_mean_size": 1.2, "mean_absolute_difference_in_changes_between_members_as_percent_of_their_mean_size": 7.7}, "PBEsol against r²SCAN+rVV10": {"on_each_member's_sign": {"agree": 3, "disagree": 0}, "on_each_pair's_order": {"agree": 2, "disagree": 0, "too_close_to_tell": 1}, "mean_difference": 0.0667, "mean_absolute_difference_as_percent_of_the_mean_size": 0.2, "mean_absolute_difference_in_changes_between_members_as_percent_of_their_mean_size": 23.1}, "LDA against r²SCAN+rVV10": {"on_each_member's_sign": {"agree": 3, "disagree": 0}, "on_each_pair's_order": {"agree": 0, "disagree": 0, "too_close_to_tell": 3}, "mean_difference": 1.03, "mean_absolute_difference_as_percent_of_the_mean_size": 1.6, "mean_absolute_difference_in_changes_between_members_as_percent_of_their_mean_size": 100.0}}}]}